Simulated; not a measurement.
{"formula": "LiFeGe2O6", "space_group": "C2/c", "property": "altermagnetism and spin splitting", "method": {"name": "r²SCAN+U (U = 2.5 eV on Fe)", "program": "dft", "known_error": "Its classing of a given order agreed with a second analysis for all 137 antiferromagnets in our tests, so it is as sure as the calculated order and structure."}, "notes": ["These values belong to the calculated collinear order, which may well not be the real one, and another order would have others.", "The remaining notes are on the crystal's structure and ground state.", "In our tests on oxides, the gap in r²SCAN with a U missed measured ones by 0.5 eV on average, and was about as often too wide as too narrow.", "r²SCAN+U can choose the wrong magnetic order, or give one to a crystal that really has none."], "caution": "The crystal's structure or ground state is in some doubt; see the notes after the results.", "values": {"is_altermagnet": false, "largest_spin_moment_within_a_sphere_μB": 3.94}, "measured": ["Measured on LiFeGe2O6 (P21/c): ordered moment 4.48 μB (for Fe, at 1.5 K, by neutron diffraction)."], "structure": {"cell": {"a": 10.215, "b": 8.601, "c": 5.544, "beta": 110.65}, "sites": [["Li", "4e", 0, 0.2249, 0.25], ["Fe", "4e", 0, 0.5951, 0.25], ["Ge", "8f", 0.2131, 0.093, 0.7458], ["O", "8f", 0.1033, 0.4084, 0.1463], ["O", "8f", 0.1413, 0.0296, 0.4217], ["O", "8f", 0.1439, 0.2773, 0.714]], "relaxed_in": "r²SCAN+U (U = 2.5 eV on Fe)", "starting_structure": "a calculated one from the Materials Project"}, "ground_state": {"method": "r²SCAN+U", "program": "dft", "energy_above_hull_meV_per_atom": 16, "magnetic_order": "antiferromagnetic"}, "notes_on_the_results": {"notes": ["In the calculated order, spins are opposed in all of the Fe–Fe pairs at 3.22 Å. The real crystal's pattern can be another.", "It isn't an altermagnet, since a translation takes one spin's atoms to the other's, which makes the two spins' bands the same at every k-point. None of the orders that were searched is one.", "The remaining notes are on the crystal's structure and ground state.", "Another structure of this formula, a measured one (COD 9013617) in space group P2_1/c, lies 9 meV per atom below the crystal."]}}